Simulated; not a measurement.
{"formula": "Sr2CaTi3O9", "space_group": "Pm", "property": "spin–orbit splittings at the band edges", "method": {"name": "r²SCAN with spin–orbit coupling", "program": "dft", "known_error": "In our tests on 11 semiconductors with no atom heavier than tellurium, r²SCAN's split-off energies were typically 5% under the measured ones (in Carrier and Wei, arXiv:cond-mat/0403409), while its gaps are usually too narrow, and its spin splittings have had only one test against measurement (Sakano et al., arXiv:1205.3005)."}, "notes": ["The bands, and so the gap, were made self-consistent with spin–orbit coupling, with no atom moved.", "Coordinates of k are in the reciprocal axes of the conventional cell.", "The remaining notes are on the crystal's structure and ground state.", "The gap in r²SCAN is typically 20 to 30% too narrow, by our tests."], "values": {"r²SCAN_gap_without_the_coupling_eV": 2.6, "r²SCAN_gap_with_the_coupling_eV": 2.6, "valence_top_at": "zone-boundary point k = (0.5, 0, −0.5)", "conduction_bottom_at": "Γ", "valence_spin_splitting_meV": 0, "valence_spin_splitting_coefficient_α_eV_Å": "under 0.05", "conduction_spin_splitting_meV": 0, "conduction_spin_splitting_coefficient_α_eV_Å": "under 0.05"}, "structure": {"cell": {"a": 5.505, "b": 23.207, "c": 5.51, "beta": 90.13}, "sites": [["Sr", "1a", 0, 0, 0], ["Sr", "1a", 0.5006, 0, 0.5041], ["Sr", "2c", 0.0015, 0.334, 1.0004], ["Sr", "2c", 0.0055, 0.1672, 0.0162], ["Sr", "2c", 0.5019, 0.3328, 0.5019], ["Ca", "1b", 0.0068, 0.5, 0.0478], ["Ca", "1b", 0.4974, 0.5, 0.5475], ["Ca", "2c", 0.4984, 0.1668, 0.5335], ["Ti", "2c", 0.5025, 0.0846, 0.0165], ["Ti", "2c", 0.5023, 0.2499, 0.0145], ["Ti", "2c", 0.5066, 0.419, 0.024], ["Ti", "2c", 0.9967, 0.4186, 0.5229], ["Ti", "2c", 0.9981, 0.0841, 0.5131], ["Ti", "2c", 0.9992, 0.2502, 0.513], ["O", "1a", 0.0429, 0, 0.4892], ["O", "1a", 0.4657, 0, 0.0147], ["O", "1b", 0.5698, 0.5, 0.9794], ["O", "1b", 0.9382, 0.5, 0.4888], ["O", "2c", 0.0464, 0.3345, 0.4963], ["O", "2c", 0.2239, 0.4282, 0.7799], ["O", "2c", 0.2438, 0.0896, 0.7629], ["O", "2c", 0.2492, 0.2438, 0.7582], ["O", "2c", 0.2752, 0.2397, 0.2669], ["O", "2c", 0.2796, 0.0949, 0.2713], ["O", "2c", 0.286, 0.4298, 0.2798], ["O", "2c", 0.4621, 0.3343, 0.0109], ["O", "2c", 0.547, 0.1671, 0.9762], ["O", "2c", 0.7279, 0.4092, 0.7234], ["O", "2c", 0.7436, 0.0755, 0.7356], ["O", "2c", 0.7487, 0.2586, 0.7407], ["O", "2c", 0.7706, 0.256, 0.2371], ["O", "2c", 0.7747, 0.0789, 0.2321], ["O", "2c", 0.7823, 0.4113, 0.2224], ["O", "2c", 0.95, 0.1671, 0.5083]], "relaxed_in": "r²SCAN", "starting_structure": "a calculated one from the Alexandria database"}, "ground_state": {"method": "r²SCAN", "program": "dft", "energy_above_hull_meV_per_atom": 11, "magnetic_order": "none"}, "notes_on_the_results": {"notes": ["Without the coupling, neither edge is a threefold level that lies clear of the other bands, so no split-off energy is given.", "Spins at the valence edge: the band's two branches lie within 1 meV of each other. Near the zone-boundary point k = (0.5, 0, −0.5) they have no splitting that is linear in k, or one with a coefficient under 0.05 eV Å.", "Spins at the conduction edge: the band's two branches lie within 1 meV of each other. Near Γ they have no splitting that is linear in k, or one with a coefficient under 0.05 eV Å. The fit gives about 0.018, which is too small to be resolved here."]}, "run_times": {"this_property": ["r²SCAN+SOC single point with band energies (60 atoms, 15 k-points, with a search for the band edges over many further k-points): 16 min on 16 vCPUs (Intel Xeon)."]}}